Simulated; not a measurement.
{"formula": "Sc4RhPd5", "space_group": "C2/m", "property": "plasma frequency and Fermi velocity", "method": {"name": "r²SCAN", "program": "The DFT code and BoltzTraP2 26.3.1", "known_error": "In our tests on 28 metals, its plasma frequencies missed the measured ones by 13% in the median and were mostly too high, most of all in the magnets Fe and FeSn, at 1.7 and 2.6 times the measured."}, "notes": ["BoltzTraP2 interpolated the bands from 2684 irreducible k-points. The sums over the Fermi surface are at 300 K, without spin–orbit coupling. The plasma frequency is Drude's, unscreened. All electrons are taken to have one mean free path λ, which isn't calculated. Correlations that make electrons heavier are left out."], "structure": {"cell": {"a": 14.752, "b": 4.334, "c": 5.627, "beta": 111.7}, "sites": [["Sc", "4i", 0.1919, 0, 0.1109], ["Sc", "4i", 0.4177, 0, 0.6716], ["Rh", "2a", 0, 0, 0], ["Pd", "2c", 0, 0, 0.5], ["Pd", "4i", 0.2068, 0, 0.6182], ["Pd", "4i", 0.3873, 0, 0.1597]], "relaxed_in": "r²SCAN", "starting_structure": "a calculated one from the Alexandria database"}, "values": {"plasma_frequency_eV": 3.28, "rms_fermi_velocity_1e5_m_per_s": 3.92, "resistivity_times_mean_free_path_1e-16_ohm_m2": 20.0, "lowest_plasma_frequency_eV": 3.06, "highest_plasma_frequency_eV": 3.4, "resistivity_times_mean_free_path_along_best_axis_1e-16_ohm_m2": 18.9, "resistivity_times_mean_free_path_along_worst_axis_1e-16_ohm_m2": 22.2}, "ground_state": {"method": "r²SCAN", "program": "dft", "energy_above_hull_meV_per_atom": 44, "magnetic_order": "none"}, "notes_on_the_results": {"notes": ["The plasma frequency is 3.40 eV at 11° from the normal to the ab plane, 3.37 along b and 3.06 at 11° from a, with a root mean square of 3.28. On their own k-mesh, these sums have 0.45 states per eV and atom at the Fermi level.", "The resistivity times λ is 18.9 × 10⁻¹⁶ Ω m² along b, 19.2 at 24° from the normal to the ab plane and 22.2 at 7° from [10−1], with a harmonic mean of 20.0."]}, "run_times": {"this_property": ["r²SCAN single point with band energies, 9 runs (10 atoms, 315 k-points): from 17 s (bands at 137 k-points) to 26 s (bands at 895 k-points) on 16 vCPUs (AMD EPYC), summing to 3.2 min.", "BoltzTraP2, band interpolation and Boltzmann transport, 4 runs (10 atoms, 5 bands): from 4 s (137 irreducible k-points) to 43 s (2,684 irreducible k-points) on 4 vCPUs, summing to 61 s.", "Together these used 55 vCPU-minutes."]}}